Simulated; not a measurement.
{"formula": "Sr12P5N2", "space_group": "C2/m", "property": "electric field gradients and quadrupole couplings", "method": {"name": "r²SCAN+rVV10", "program": "dft", "known_error": "In our tests on 74 crystals, none a known magnet or with a U, 83 quadrupole couplings lay typically 10% from the measured ones, but small ones can be far off, and in four salts with nearly degenerate d orbitals Fe's Mössbauer splittings were mostly 1.6 to 3 times too large."}, "notes": ["The gradients are for atoms at rest. Vzz is the tensor's principal value of largest size. A coupling is the size of eQVzz/h, for the isotope's tabulated quadrupole moment Q (Stone, IAEA, INDC(NDS)-0833, 2021). A site's number counts its element's sites in the structure's order.", "The gradients are those of the magnetic state, whose order, uneven filling of the orbitals or slight distortion can give a site a gradient or an asymmetry that the structure's symmetry forbids. Where it makes a site's atoms differ, the largest is given. An NQR line leaves out the hyperfine field of that order, which would split it.", "The remaining notes are on the crystal's structure and ground state.", "r²SCAN+rVV10 can give a metal moments that are too large, or that the real one lacks, and can choose the wrong order."], "caution": "The crystal's structure or ground state is in some doubt; see the notes after the results.", "values": {"sites": {"Sr1": {"Vzz_1e21_V_per_m2": 15.8, "asymmetry": 0.68, "isotope": "87Sr", "quadrupole_coupling_size_MHz": 116, "highest_NQR_line_MHz": 18.6}, "Sr2": {"Vzz_1e21_V_per_m2": -3.51, "asymmetry": 0.16, "isotope": "87Sr", "quadrupole_coupling_size_MHz": 25.9, "highest_NQR_line_MHz": 4.31}, "Sr3": {"Vzz_1e21_V_per_m2": -3.58, "asymmetry": 0.18, "isotope": "87Sr", "quadrupole_coupling_size_MHz": 26.4, "highest_NQR_line_MHz": 4.39}, "Sr4": {"Vzz_1e21_V_per_m2": -6.27, "asymmetry": 0.43, "isotope": "87Sr", "quadrupole_coupling_size_MHz": 46.2, "highest_NQR_line_MHz": 7.59}, "P1": {"Vzz_1e21_V_per_m2": 1.79, "asymmetry": 0.51}, "P2": {"Vzz_1e21_V_per_m2": -1.01, "asymmetry": 0.19}, "P3": {"Vzz_1e21_V_per_m2": -0.88, "asymmetry": 0.25}, "N": {"Vzz_1e21_V_per_m2": -0.82, "asymmetry": 0.65, "Vzz_axis": "along b", "isotope": "14N", "quadrupole_coupling_size_MHz": 0.405, "highest_NQR_line_MHz": 0.369}}}, "structure": {"cell": {"a": 16.707, "b": 7.734, "c": 9.554, "beta": 106.54}, "sites": [["Sr", "4i", 0.0046, 0, 0.3206], ["Sr", "4i", 0.4991, 0, 0.3115], ["Sr", "8j", 0.1499, 0.251, 0.0717], ["Sr", "8j", 0.1642, 0.2592, 0.5851], ["P", "2a", 0, 0, 0], ["P", "4i", 0.3067, 0, 0.1506], ["P", "4i", 0.314, 0, 0.6606], ["N", "4h", 0, 0.2472, 0.5]], "relaxed_in": "r²SCAN+rVV10", "starting_structure": "a calculated one from the Alexandria database"}, "ground_state": {"method": "r²SCAN+rVV10", "program": "dft", "energy_above_hull_meV_per_atom": 57, "magnetic_order": "ferromagnetic", "kind_of_order_is_decided_in_this_method": false}, "notes_on_the_results": {"notes": ["By Löwdin's projections, N's p orbital along the axis of Vzz holds 1.42 electrons, and the two across it 1.40 each on average. These counts move charge from anions to cations, so they compare only between sites with like neighbours, and to about 0.03 electron. In our tests an imbalance of under 0.2 electron followed the gradient poorly.", "At Sr1, Sr2, Sr3, Sr4, P1, P2 and P3, a coarser mesh of k-points may change the gradient by up to a quarter, or by 0.04 × 10²¹ V/m² where it is small.", "The remaining notes are on the crystal's structure and ground state.", "The magnetic order is undecided, since a rougher run with opposed spins, which are slight within the atomic spheres, ended near or below parallel spins and wasn't followed up."]}, "run_times": {"this_property": ["r²SCAN+rVV10 single point with electric field gradients, 2 runs (19 atoms, spin-polarised): 1.8 min (180 k-points) and 2.2 min (360 k-points) on 16 vCPUs (AMD EPYC).", "r²SCAN+rVV10 single point (19 atoms, 180 k-points, spin-polarised): 2.1 min on 16 vCPUs (AMD EPYC).", "Together these used 97 vCPU-minutes."]}}